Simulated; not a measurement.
{"property": "binding energies and charge levels of a defect pair", "host": "4H-SiC", "formula": "SiC", "space_group": "P6_3mc", "defect": "Be on a site of Si next to an interstitial F", "symbol": "Be_Si–F_i", "method": "The defects' values and the gaps are calculated by DFT, and not measured. The main ones are the hybrid HSE06's, with r²SCAN's beside them where those were obtained. The program is the DFT code, a plane-wave PAW code, at 420 eV, with one mean-value k-point in each supercell. In every functional the cell is held at r²SCAN's lattice, and the host's sites and the distances between them are r²SCAN's. At each charge r²SCAN relaxed many starts in the small cell (sites, bonds made or broken, spins and random moves), and the best of those in the main cell. HSE06 then relaxed the best few at the charges that might be stable, with further starts where a carrier might settle on one atom. In the main cell the lowest states' energies add r²SCAN's change from that k-point to a 2×2×2 mesh. Charged cells have Kumagai and Oba's correction (Phys. Rev. B 89, 195205), by our own code, with the static permittivity. Band edges are the perfect crystal's in the same functional, a hybrid's from a coarse mesh plus r²SCAN's change to a fine one, and they aren't shifted to the measured gap. As a check of the size, r²SCAN's lowest structures were relaxed again in the large cell. There is no spin–orbit coupling, dispersion term or vibrational energy. Each run's spin is collinear and fixed. Open shells with no net spin were tried only on dangling bonds in a covalent crystal, or where some moments had turned over by themselves. Holes on separate anions were mostly tried only with parallel spins, so their net spin is undecided.", "known_error": "Against 60 measured levels of pairs, most of them in Si and none a deep one in an oxide, this method's HSE06 missed by 0.09 eV on average and by at most 0.42, so close levels or spins may be in the wrong order, and 14 of the 60 came out metastable or at or beyond a band's edge. Against 18 measured binding energies HSE06 missed by 0.21 eV on average and by at most 0.74, nearly always binding too strongly. Other functionals' values weren't checked against measurements. Levels in wide-gap oxides and nitrides are probably less sure, since they move with the share of exact exchange. The large cell moved about 95% of r²SCAN's levels and bindings by 0.09 eV or less, though it tends to move a layered host's further. Searching 61 defects again, with three times the random moves, found a lower state in HSE06 for 5 of them, by 0.2 to 0.5 eV, and at 7 of 183 stable charges.", "definitions": "The two parts are nearest neighbours of their kinds of site, and an interstitial lies beside its partner or on an atom beside it. A binding energy is the separate parts' energy less the pair's, so it's positive where they attract. At a fixed charge the parts share it in the cheapest way that their counted states allow, which may leave a hole (h⁺) or an electron (e⁻) to the crystal. At a given Fermi level each has its own stable charge, and electrons come and go at that level. A neutral defect is the lowest of its neutral state and its charged ones with their carriers given to the crystal, at the band's edge or self-trapped. Each charge has the lowest sites, shape and spin that were found for it, so a level may join states on unlike sites. Levels are thermodynamic. Stable charges, structures and unlabelled values are HSE06's. A level at or just beyond an edge is of a localised state, and may lie inside the real gap, above all where HSE06's is too narrow. Another functional's values are for the same charges, from its own valence band, and may lie outside its own gap. They're left out where no such state was obtained in it, or its lowest isn't counted. A state isn't counted if a carrier has over 30% of its weight spread on the far half of the atoms, so shallow, hydrogen-like levels are missing, and such a donor or acceptor shows as charged across the gap. Nor is one in which the host breaks down at an extreme charge, by joining its anions with more holes than the parts bring or by further atoms leaving their sites, though most that have a milder charge's shape do count, as do most pairs with v_O at +2. Such states weren't searched in full. A state's energy is its cell's less the perfect cell's, with its electrons exchanged at the valence band's top and no reservoir for its atoms. Its nearest atoms are in Å from its middle. An atom's moment is the spin in its share of the cell, which can be a neighbour's dangling bond's. A small v is a vacancy.", "notes_with_values_in_HSE06_unless_they_name_another_method": ["Some of these results are doubtful; see the notes after them."], "band_gap_eV": {"HSE06": 3.14, "r2SCAN": 2.6}, "binding_energies": {"at_fixed_charge": [{"reaction": "Be_Si(0) + F_i(+1) → Be_Si–F_i(+1)", "binding_eV": {"HSE06": 2.66, "r2SCAN": 2.44, "r2SCAN_in_the_large_cell": 2.39}}, {"reaction": "Be_Si(-1) + F_i(+1) → Be_Si–F_i(0)", "binding_eV": {"HSE06": 2.73, "r2SCAN": 2.73, "r2SCAN_in_the_large_cell": 2.72}}, {"reaction": "Be_Si(-2) + F_i(+1) → Be_Si–F_i(-1)", "binding_eV": {"HSE06": 2.86, "r2SCAN": 2.84, "r2SCAN_in_the_large_cell": 2.81}}, {"reaction": "Be_Si(-2) + F_i(-1) → Be_Si–F_i(-3)", "binding_eV": {"HSE06": -0.9, "r2SCAN": -0.88, "r2SCAN_in_the_large_cell": -0.86}}], "by_fermi_level_in_HSE06": [{"fermi_level": "the valence band's top", "reaction": "Be_Si(0) + F_i(+1) → Be_Si–F_i(+1)", "binding_eV": {"HSE06": 2.66}}, {"fermi_level": "mid-gap", "reaction": "Be_Si(-2) + F_i(-1) → Be_Si–F_i(-1) + 2 e⁻", "binding_eV": {"HSE06": 1.6}}, {"fermi_level": "the conduction band's bottom", "reaction": "Be_Si(-2) + F_i(-1) → Be_Si–F_i(-3)", "binding_eV": {"HSE06": -0.9}}], "between_neutral_defects_in_HSE06": {"binding_eV": {"HSE06": 4.26}, "with_their_carriers_in_the_crystal": ["F_i(-1)"]}}, "stable_charges_in_HSE06": [1, 0, -1, -3], "charge_transition_levels": [{"transition": "(+1/0)", "above_valence_band_eV": {"HSE06": 0.28, "r2SCAN": -0.14, "r2SCAN_in_the_large_cell": -0.16}, "below_conduction_band_in_HSE06_eV": 2.86}, {"transition": "(0/-1)", "above_valence_band_eV": {"HSE06": 1.0, "r2SCAN": 0.71, "r2SCAN_in_the_large_cell": 0.72}, "below_conduction_band_in_HSE06_eV": 2.14}, {"transition": "(-1/-3)", "above_valence_band_eV": {"HSE06": 2.82, "r2SCAN": 2.36, "r2SCAN_in_the_large_cell": 2.34}, "below_conduction_band_in_HSE06_eV": 0.32}], "levels_of_metastable_charges_between": [{"transition": "(-2/-3)", "above_valence_band_eV": {"HSE06": 2.38, "r2SCAN": 2.06}, "below_conduction_band_in_HSE06_eV": 0.76}], "parts_alone": {"Be_Si": {"stable_charges_in_HSE06": [0, -1, -2], "charge_transition_levels": [{"transition": "(0/-1)", "above_valence_band_eV": {"HSE06": 0.35, "r2SCAN": 0.15, "r2SCAN_in_the_large_cell": 0.17}, "below_conduction_band_in_HSE06_eV": 2.79}, {"transition": "(-1/-2)", "above_valence_band_eV": {"HSE06": 1.13, "r2SCAN": 0.82, "r2SCAN_in_the_large_cell": 0.81}, "below_conduction_band_in_HSE06_eV": 2.01}]}, "F_i": {"stable_charges_in_HSE06": [1, -1], "charge_transition_levels": [{"transition": "(+1/-1)", "above_valence_band_eV": {"HSE06": 0.94, "r2SCAN": 0.5, "r2SCAN_in_the_large_cell": 0.51}, "below_conduction_band_in_HSE06_eV": 2.2}]}}, "states": [{"method": "HSE06, with r²SCAN's change to the finer mesh in its energy", "charge": 1, "stable_for_fermi_levels_eV": [0.0, 0.28], "net_spin_μB": 0, "structure": "One C lies between the sites, with 1 C at 1.42 Å, 1 Be at 1.63 Å and 1 Si at 1.99 Å. One Be lies 0.47 Å from a 4-fold site of Si, with 3 C at 1.63 to 1.73 Å. One F lies 0.72 Å from a 4-fold site of C, with 2 Si at 1.79 Å.", "energy_eV": {"HSE06": -259.221}, "of_which_Kumagai_Oba_correction_eV": 0.145, "nearest_atoms": ["C -0.87 0.49 -0.33", "Be 0.37 -0.21 -1.13", "F 0.50 -0.28 1.46", "C -1.67 0.96 -1.41", "C 0.05 -1.85 -1.56", "C 1.64 0.88 -1.56", "Si 1.79 0.93 1.73", "Si 0.08 -2.00 1.74", "Si -1.70 0.97 1.42", "Si -1.60 2.79 -0.87", "Si -3.23 -0.01 -0.88", "C 1.60 0.88 3.55"], "next_state_found": {"method": "HSE06, with r²SCAN's change to the finer mesh in its energy", "higher_by_eV": {"HSE06": 0.17}, "net_spin_μB": 0, "structure": "One Be lies 0.65 Å from a 4-fold site of Si, with 1 F at 1.53 Å and 2 C at 1.68 to 1.69 Å. One F lies 0.89 Å from a 4-fold site of Si, with 1 Be at 1.53 Å and 1 C at 1.53 Å. Those two atoms are 1.53 Å apart."}}, {"method": "HSE06, with r²SCAN's change to the finer mesh in its energy", "charge": 0, "stable_for_fermi_levels_eV": [0.28, 1.0], "net_spin_μB": 1, "structure": "One Be lies 0.58 Å from a 4-fold site of Si, with 1 F at 1.52 Å and 2 C at 1.71 Å. One F lies 0.95 Å from a 4-fold site of Si, with 1 C at 1.48 Å and 1 Be at 1.52 Å. Those two atoms are 1.52 Å apart. Its largest moments, in μB, are 0.65 on C.", "energy_eV": {"HSE06": -258.938}, "of_which_Kumagai_Oba_correction_eV": 0, "nearest_atoms": ["Be 0.00 0.41 -0.64", "F 0.00 -0.41 0.64", "C 0.00 -0.01 2.06", "C 1.59 0.97 -0.91", "C -1.59 0.96 -0.91", "C -0.01 -2.03 -0.99", "Si 0.00 -1.84 2.47"], "next_state_found": {"method": "HSE06, with r²SCAN's change to the finer mesh in its energy", "higher_by_eV": {"HSE06": 0.04}, "net_spin_μB": 1, "structure": "One Be lies 0.59 Å from a 4-fold site of Si, with 1 F at 1.51 Å and 2 C at 1.70 Å. One F lies 0.94 Å from a 4-fold site of Si, with 1 C at 1.48 Å and 1 Be at 1.51 Å. Those two atoms are 1.51 Å apart. Its largest moments, in μB, are 0.66 on C."}}, {"method": "HSE06, with r²SCAN's change to the finer mesh in its energy", "charge": -1, "stable_for_fermi_levels_eV": [1.0, 2.82], "net_spin_μB": 0, "structure": "One Be lies 0.53 Å from a 4-fold site of Si, with 1 F at 1.54 Å and 3 C at 1.80 to 1.87 Å. One F lies between the sites, with 1 C at 1.42 Å and 1 Be at 1.54 Å. Those two atoms are 1.54 Å apart.", "energy_eV": {"HSE06": -257.94}, "of_which_Kumagai_Oba_correction_eV": 0.182, "nearest_atoms": ["Be -0.09 0.16 -0.75", "F 0.09 -0.16 0.75", "C -0.08 0.16 2.13", "C -1.65 1.06 -0.91", "C 1.48 1.07 -0.94", "C -0.10 -1.69 -0.99", "Si -0.09 -1.69 2.47", "Si 1.51 1.09 2.43"], "next_state_found": {"method": "HSE06, with r²SCAN's change to the finer mesh in its energy", "higher_by_eV": {"HSE06": 0.11}, "net_spin_μB": 0, "structure": "One F lies between the sites, with 1 C at 1.42 Å and 1 Be at 1.56 Å. One Be lies 0.57 Å from a 4-fold site of Si, with 1 F at 1.56 Å and 3 C at 1.82 to 1.89 Å. Those two atoms are 1.56 Å apart."}}, {"method": "HSE06, with r²SCAN's change to the finer mesh in its energy", "charge": -2, "stable_for_fermi_levels_eV": null, "net_spin_μB": 1, "structure": "One Be lies 0.39 Å from a 4-fold site of Si, with 1 F at 1.62 Å and 3 C at 1.87 to 1.88 Å. One F lies between the sites, with 1 Be at 1.62 Å, 2 Si at 1.81 to 2.18 Å and 3 C at 2.13 to 2.30 Å. Those two atoms are 1.62 Å apart. Its largest moments, in μB, are 0.69 on C.", "energy_eV": {"HSE06": -254.68}, "of_which_Kumagai_Oba_correction_eV": 0.691}, {"method": "HSE06, with r²SCAN's change to the finer mesh in its energy", "charge": -3, "stable_for_fermi_levels_eV": [2.82, 3.14], "net_spin_μB": 0, "structure": "One Be lies on a 4-fold site of Si, with 4 C at 1.90 to 1.95 Å. One F lies between the sites, with 3 Si at 1.84 to 1.85 Å and 6 C at 2.26 to 2.29 Å. Those two atoms are 2.62 Å apart.", "energy_eV": {"HSE06": -252.304}, "of_which_Kumagai_Oba_correction_eV": 1.528, "nearest_atoms": ["Be -0.78 0.45 0.95", "F 0.78 -0.45 -0.95", "Si 2.28 -1.31 -1.58", "Si -0.75 -1.31 -1.54", "Si 0.76 1.31 -1.54", "C -0.77 0.45 2.85", "C -2.32 1.34 0.29", "C -0.83 -1.40 0.34", "C 0.80 1.42 0.34", "C 2.37 -1.36 0.36", "C 0.77 -2.31 -2.28", "C 2.38 0.49 -2.28", "C -0.84 0.49 -2.28", "Si 2.27 0.47 0.93", "Si 0.73 -2.20 0.93"], "next_state_found": {"method": "HSE06, with r²SCAN's change to the finer mesh in its energy", "higher_by_eV": {"HSE06": 0.19}, "net_spin_μB": 0, "structure": "One Be lies on a 4-fold site of Si, with 1 F at 1.88 Å and 4 C at 1.91 to 2.00 Å. One F lies between the sites, with 2 Si at 1.81 Å, 1 Be at 1.88 Å and 6 C at 2.28 to 2.29 Å. Those two atoms are 1.88 Å apart."}}], "search": {"charges_tried": [-5, -4, -3, -2, -1, 0, 1, 2, 3], "r2SCAN_relaxations_in_the_small_cell": 526, "r2SCAN_relaxations_in_the_main_cell": 48, "HSE06_relaxations": 23}, "host_crystal": {"lattice": "relaxed in r²SCAN", "primitive_cell_Å": ["3.0775 0.0000 0.0000", "-1.5388 2.6652 0.0000", "0.0000 0.0000 10.0765"], "atoms_Å": ["Si 0.0000 0.0000 10.0762", "Si 0.0000 0.0000 5.0380", "Si 0.0000 1.7768 2.5194", "Si 1.5388 0.8884 7.5577", "C 0.0000 0.0000 1.8885", "C 0.0000 0.0000 6.9268", "C 0.0000 1.7768 4.4143", "C 1.5388 0.8884 9.4526"], "static_permittivity_in_r2SCAN_xx_yy_zz": [9.7, 9.7, 10.4], "supercells": {"small": {"atoms": 96, "nearest_image_Å": 10.7}, "main": {"atoms": 160, "nearest_image_Å": 12.3, "matrix": [[0, 4, 0], [2, -1, -1], [-5, -2, 0]], "k_point": [0.188, 0.145, 0.25]}, "large": {"atoms": 320, "nearest_image_Å": 15.9}}}, "notes_on_the_results": {"notes_with_values_in_HSE06_unless_they_name_another_method": ["Be_Si–F_i(+1) has more of the host's atoms off their sites than at -3, so its further carriers may be held by the rearranged host as much as by the defect.", "In HSE06, for Fermi levels from 0.00 to 0.24 eV, the atoms of Be_Si–F_i are lowest at the charge +2, by up to 0.24 eV, with an atom on or near another's site. That is taken as another defect and isn't counted, so the charges that are given as stable there are only metastable. There: One C lies between the sites, with 1 C at 1.34 Å, 1 Be at 1.73 Å and 1 Si at 2.10 Å. One Be lies 0.50 Å from a 4-fold site of Si, with 3 C at 1.70 to 1.73 Å. One F lies 0.62 Å from a 4-fold site of C, with 2 Si at 1.82 to 1.83 Å. Its largest moments, in μB, are 0.33 on C, 0.15 on C and 0.10 on Be.", "Be_Si(0) has another spin within 0.1 eV, so its spin is undecided."]}, "run_times": ["search of many r²SCAN relaxations, four at a time, in the small cell, 13 runs (96 to 97 atoms): 567 to 1,468 s each on 16 vCPUs (AMD EPYC, Intel Xeon).", "r²SCAN relaxation, in the main cell, 49 runs: 28 to 135 s each on 8 vCPUs (AMD EPYC, Intel Xeon).", "HSE06 band edges, in the primitive cell (8 atoms): 8 s on 32 vCPUs (AMD EPYC).", "r²SCAN band edges, in the primitive cell, 2 runs (8 atoms): 6 to 10 s each on 32 vCPUs (AMD EPYC).", "HSE06 relaxation, in the main cell, 24 runs: 5 to 13 s each on one H100.", "r²SCAN single point, in the main cell on 2×2×2 k-points, 31 runs: 23 to 133 s each on 16 vCPUs (AMD EPYC, Intel Xeon).", "r²SCAN single point, in the main cell, 14 runs: 19 to 49 s each on 8 vCPUs (AMD EPYC).", "r²SCAN relaxation, in the large cell: 31 s on 32 vCPUs (AMD EPYC).", "r²SCAN relaxation, in the large cell, 4 runs: 5 to 7 s each on one H100."]}